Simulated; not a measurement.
{"formula": "ScFeGe", "space_group": "P-62m", "property": "phonon spectrum", "method": {"name": "harmonic phonons by finite displacements in r²SCAN", "program": "The DFT code for the forces and phonopy 4.13 for the interpolation, with our own scripts for the force constants and sums", "known_error": "In our tests on crystals that r²SCAN makes magnetic metals, the highest optical frequency at Γ, without any longitudinal shift, was typically 4% from the measured one and at worst 19% (12 crystals), but it gave a stable ferromagnet (hcp Co) a large imaginary mode in two programs."}, "notes": ["The force constants are from frozen waves at 8 distinct wavevectors, on a superlattice that is at least 13 Å across.", "The k-mesh stands for a supercell 45 Å across, and not the 48 or more that we aim at in a metal, to keep within our limits on one calculation's memory and time.", "Its magnetic state has less symmetry than its space group, as has any distortion that comes with it, which can split modes, and where it makes two kinds of one named point, the softer is listed.", "The electrons are smeared by 0.15 eV, which weakens any anomaly that comes from the Fermi surface.", "The sums over the modes are given whether or not the crystal survives to each temperature, and leave out anharmonicity, thermal expansion, the electrons' part and the spins' part.", "The k-points can move a metal's low modes far: in our tests a denser mesh raised one by half in one metal, and made a large imaginary one real in another.", "An instability that the Fermi surface causes between the calculated wavevectors could be missed, as could a weak one to a uniform strain.", "The Debye temperature is that of a Debye spectrum with the same mean frequency, and can lie far from the usual one, which rests on the sound waves.", "The dispersion's lines are in the reciprocal axes of the conventional cell, and run from Γ up to the wave that doubles the primitive cell. A point with * is interpolated, which is least sure for the lowest branches, and can make a real mode imaginary. The moments make some equivalent directions unlike. Each line is only one of those, and its indices don't say which.", "The remaining notes are on the crystal's structure and ground state.", "r²SCAN puts the magnetic metals Cr, Fe and Co too low in energy beside many of their compounds, so one that has been made can seem unstable, most of all where that element is among its competing phases.", "r²SCAN can give a metal moments that are too large, or that the real one lacks, and can choose the wrong order."], "caution": "Some of these results are doubtful; see the notes after them.", "structure": {"cell": {"a": 6.511, "c": 4.009}, "sites": [["Sc", "3f", 0.4222, 0, 0], ["Fe", "3g", 0.7787, 0, 0.5], ["Ge", "1a", 0, 0, 0], ["Ge", "2d", "1/3", "2/3", 0.5]], "relaxed_in": "r²SCAN", "starting_structure": "a calculated one from the Materials Project"}, "values": {"has_imaginary_modes": false, "highest_frequency_cm-1": 311, "optical_frequencies_at_gamma_cm-1": [116, 123, 123, 148, 161, 162, 169, 181, 186, 189, 191, 192, 195, 200, 222, 223, 238, 239, 256, 256, 257, 261, 272, 296], "frequencies_at_zone_boundary_cm-1": {"L": [67, 103, 106, 122, 122, 142, 149, 154, 165, 169, 169, 170, 181, 183, 197, 212, 213, 217, 223, 228, 229, 244, 245, 256, 256, 270, 305], "M": [73, 89, 89, 102, 111, 134, 142, 154, 156, 166, 169, 173, 180, 188, 199, 204, 204, 220, 229, 239, 245, 247, 249, 258, 260, 270, 296], "A": [99, 99, 115, 115, 125, 126, 151, 156, 159, 159, 176, 179, 182, 185, 201, 204, 207, 208, 208, 215, 227, 242, 247, 269, 272, 277, 307]}, "dispersion_cm-1": {"(ζ, 0, 0)": {"ζ = 0": [0, 0, 0, 116, 123, 123, 148, 161, 162, 169, 181, 186, 189, 191, 192, 195, 200, 222, 223, 238, 239, 256, 256, 257, 261, 272, 296], "ζ = 1/4*": [47, 52, 78, 112, 113, 119, 150, 159, 161, 162, 172, 181, 185, 190, 197, 201, 217, 218, 222, 237, 243, 253, 253, 257, 265, 268, 296], "ζ = 1/2": [74, 87, 87, 101, 113, 135, 145, 156, 157, 161, 172, 177, 182, 182, 203, 205, 209, 220, 230, 239, 247, 249, 252, 258, 264, 268, 296]}, "(ζ, ζ, 0)": {"ζ = 0": [0, 0, 0, 116, 123, 123, 148, 161, 162, 169, 181, 186, 189, 191, 192, 195, 200, 222, 223, 238, 239, 256, 256, 257, 261, 272, 296], "ζ = 1/3*": [87, 87, 92, 99, 119, 120, 149, 152, 162, 166, 172, 176, 177, 185, 200, 203, 203, 217, 240, 240, 242, 248, 249, 259, 261, 269, 296], "ζ = 1/2": [74, 87, 87, 101, 113, 135, 145, 156, 157, 161, 172, 177, 182, 182, 203, 205, 209, 220, 230, 239, 247, 249, 252, 258, 264, 268, 296]}, "(0, 0, ζ)": {"ζ = 0": [0, 0, 0, 116, 123, 123, 148, 161, 162, 169, 181, 186, 189, 191, 192, 195, 200, 222, 223, 238, 239, 256, 256, 257, 261, 272, 296], "ζ = 1/4*": [70, 71, 118, 128, 130, 136, 137, 147, 151, 160, 169, 173, 176, 179, 192, 204, 206, 227, 228, 230, 239, 241, 255, 262, 263, 272, 304], "ζ = 1/2": [99, 99, 115, 115, 125, 126, 151, 156, 159, 159, 176, 179, 182, 185, 201, 204, 207, 208, 208, 215, 227, 242, 247, 269, 272, 277, 307]}}, "density_of_states": {"bin_width_cm-1": 20, "percent_of_modes": [0, 0, 1, 3, 4, 7, 7, 10, 12, 9, 12, 11, 13, 6, 1, 3]}, "mean_frequency_cm-1": 188, "mean_frequency_by_element_cm-1": {"Sc": 202, "Fe": 184, "Ge": 178}, "debye_temperature_of_the_mean_frequency_K": 361, "widest_gap_cm-1": 19, "branch_groups": [{"branches": 26, "range_cm-1": [0, 277], "kinetic_energy_percent": {"Sc": 35, "Fe": 33, "Ge": 33}}, {"branches": 1, "range_cm-1": [296, 311], "kinetic_energy_percent": {"Ge": 51, "Fe": 48}}], "zero_point_energy_meV_per_atom": 35.0, "vibrational_free_energy_meV_per_atom": {"50 K": 35, "100 K": 32, "200 K": 17, "298 K": -9, "600 K": -132, "1000 K": -353}, "vibrational_entropy_J_per_K_mol_atoms": {"50 K": 1.9, "100 K": 8.3, "200 K": 20.9, "298 K": 29.8, "600 K": 46.6, "1000 K": 59.2}, "isochoric_heat_capacity_J_per_K_mol_atoms": {"50 K": 4.9, "100 K": 14.1, "200 K": 21.3, "298 K": 23.2, "600 K": 24.5, "1000 K": 24.8}, "isochoric_specific_heat_at_298_K_J_per_g_K": 0.401, "mean_on_site_force_constant_N_per_m": {"Sc": 117, "Fe": 120, "Ge": 154}, "rms_displacement_along_one_axis_at_298_K_Å": {"Sc": 0.081, "Fe": 0.077, "Ge": 0.075}, "rms_displacement_along_one_axis_at_0_K_Å": {"Sc": 0.046, "Fe": 0.043, "Ge": 0.039}, "rms_displacement_by_axis_at_298_K_Å": {"Sc": {"c": 0.082, "perpendicular to c": 0.08}, "Fe": {"c": 0.08, "perpendicular to c": 0.075}, "Ge": {"c": 0.066, "perpendicular to c": 0.08}}}, "ground_state": {"method": "r²SCAN", "program": "dft", "energy_above_hull_meV_per_atom": 23, "magnetic_order": "antiferromagnetic"}, "notes_on_the_results": {"notes": ["The zone's boundary is listed only where a wave doubles the cell. The softest mode there has 54% of its kinetic energy on Ge, 28% on Sc and 18% on Fe. Ge moves furthest.", "It's calculated as a metal, without LO–TO splitting, so if the real crystal has a gap, the top of each band of modes may be too low.", "The forces are those of its calculated antiferromagnetic order at 0 K.", "The remaining notes are on the crystal's structure and ground state.", "Learned potentials relaxed some other structures of this formula and put them higher, and DFT didn't calculate them, so one may still be lower.", "In its magnetic order, a distortion shifts atoms by up to 0.01 Å, which is averaged out in the structure that is given."]}, "run_times": {"this_property": ["r²SCAN single point, 110 runs (spin-polarised): from 56 s (18 atoms, 256 k-points) to 6.0 min (36 atoms, 128 k-points) on 16 vCPUs (AMD EPYC), summing to 7.0 h.", "phonopy, phonon spectrum and thermal properties from given force constants (9 atoms): 2 s on 4 vCPUs (AMD EPYC).", "phonopy, phonon density of states from given force constants (9 atoms): 2 s on 4 vCPUs (AMD EPYC).", "phonopy, phonon dispersion from given force constants (9 atoms): 2 s on 4 vCPUs (AMD EPYC).", "Together these used 112 vCPU-hours."]}}